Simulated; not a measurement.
{"formula": "Na2Cr2SiSe6", "space_group": "C2/m", "property": "electric field gradients and quadrupole couplings", "method": {"name": "r²SCAN", "program": "dft", "known_error": "In our tests on 74 crystals, none a known magnet or with a U, 83 quadrupole couplings lay typically 10% from the measured ones, but small ones can be far off, and in four salts with nearly degenerate d orbitals Fe's Mössbauer splittings were mostly 1.6 to 3 times too large."}, "notes": ["The gradients are for atoms at rest. Vzz is the tensor's principal value of largest size. A coupling is the size of eQVzz/h, for the isotope's tabulated quadrupole moment Q (Stone, IAEA, INDC(NDS)-0833, 2021). A site's number counts its element's sites in the structure's order.", "The gradients are those of the magnetic state, whose order, uneven filling of the orbitals or slight distortion can give a site a gradient or an asymmetry that the structure's symmetry forbids. Where it makes a site's atoms differ, the largest is given. An NQR line leaves out the hyperfine field of that order, which would split it.", "The remaining notes are on the crystal's structure and ground state.", "r²SCAN can choose the wrong magnetic order, or give one to a crystal that really has none."], "caution": "The crystal's structure or ground state is in some doubt; see the notes after the results.", "values": {"sites": {"Na": {"Vzz_1e21_V_per_m2": -0.42, "asymmetry": 0.04, "Vzz_axis": "at 37° to its shortest bond (to Se)", "isotope": "23Na", "quadrupole_coupling_size_MHz": 1.05, "highest_NQR_line_MHz": 0.527}, "Cr": {"Vzz_1e21_V_per_m2": 0.63, "asymmetry": 0.45, "isotope": "53Cr", "quadrupole_coupling_size_MHz": 2.27, "highest_NQR_line_MHz": 1.17}, "Si": {"Vzz_1e21_V_per_m2": -1.08, "asymmetry": 0.07}, "Se1": {"Vzz_1e21_V_per_m2": 14.0, "asymmetry": 0.27}, "Se2": {"Vzz_1e21_V_per_m2": 11.1, "asymmetry": 0.45}}}, "structure": {"cell": {"a": 6.355, "b": 10.945, "c": 7.296, "beta": 106.79}, "sites": [["Na", "4g", 0, 0.1693, 0], ["Cr", "4h", 0, 0.3332, 0.5], ["Si", "2c", 0, 0, 0.5], ["Se", "4i", 0.2537, 0, 0.3023], ["Se", "8j", 0.229, 0.1627, 0.6969]], "relaxed_in": "r²SCAN", "starting_structure": "a calculated one from the Alexandria database"}, "ground_state": {"method": "r²SCAN", "program": "dft", "energy_above_hull_meV_per_atom": 25, "magnetic_order": "antiferromagnetic"}, "notes_on_the_results": {"notes": ["The remaining notes are on the crystal's structure and ground state.", "Without a U, the gap in r²SCAN of a compound with moments on an open d shell can be several times too narrow."]}, "run_times": {"this_property": ["r²SCAN single point with electric field gradients (22 atoms, 80 k-points, spin-polarised): 43 s on 16 vCPUs (Intel Xeon)."]}}